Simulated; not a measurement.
{"formula": "Ti6NbIr5", "space_group": "Immm", "property": "Mössbauer parameters", "of": {"nucleus": "193Ir"}, "method": {"name": "r²SCAN", "program": "dft", "known_error": "These runs use's own PAW data, which differ from the ground state's."}, "notes": ["Spin–orbit coupling is left out, which can move the gradients at and beside Ir. In our tests it moved some heavy elements' by next to nothing, and Bi's in Bi₂Se₃ by over half."], "caution": "The crystal's structure or ground state is in some doubt; see the notes after the results.", "values": {"sites": {"Ir1": {"isomer_shift_mm_per_s": 1.24, "quadrupole_splitting_mm_per_s": -2.65, "Vzz_1e21_V_per_m2": -17.2, "asymmetry": 0.09, "Vzz_axis": "along b"}, "Ir2": {"isomer_shift_mm_per_s": 1.58, "quadrupole_splitting_mm_per_s": 2.62, "Vzz_1e21_V_per_m2": 17.0, "asymmetry": 0.02, "Vzz_axis": "along b"}, "Ir3": {"isomer_shift_mm_per_s": 1.3, "quadrupole_splitting_mm_per_s": 1.29, "Vzz_1e21_V_per_m2": 8.34, "asymmetry": 0.03, "Vzz_axis": "along b"}}, "mean_isomer_shift_mm_per_s": 1.4}, "structure": {"cell": {"a": 4.321, "b": 6.446, "c": 12.98}, "sites": [["Ti", "4g", 0, 0.2472, 0], ["Ti", "8l", 0, 0.2524, 0.3331], ["Nb", "2b", 0, 0.5, 0.5], ["Ir", "2c", 0.5, 0.5, 0], ["Ir", "4i", 0, 0, 0.1728], ["Ir", "4j", 0.5, 0, 0.3364]], "relaxed_in": "r²SCAN", "starting_structure": "a guess, made by putting other elements into another crystal's structure, and relaxing or resizing it with learned potentials"}, "ground_state": {"method": "r²SCAN", "program": "dft", "energy_above_hull_meV_per_atom": 0, "magnetic_order": "none"}, "notes_on_the_results": {"notes": ["The parameters are for atoms at rest. Velocities are for the γ ray of 73 keV. The splitting has the sign of eQVzz, for the ground level's tabulated quadrupole moment Q of +751 mb (Stone, IAEA, INDC(NDS)-0833, 2021). A site's number counts its element's sites in the structure's order.", "By Löwdin's projections in the DFT code, Ir1's d orbitals hold 7.95 electrons, and dxy + dx²−y² − (dxz + dyz)/2 − dz² is −0.02, with z along the axis of Vzz; Ir2's d orbitals hold 7.98 electrons, and dxy + dx²−y² − (dxz + dyz)/2 − dz² is −0.06, with z along the axis of Vzz; Ir3's d orbitals hold 8.02 electrons, and dxy + dx²−y² − (dxz + dyz)/2 − dz² is −0.09, with z along the axis of Vzz. These counts move charge from anions to cations, so they compare only between sites with like neighbours, and to about 0.03 electron. A positive imbalance makes Vzz more positive, but uneven p orbitals, which aren't counted, often outweigh it.", "The isomer shift is against Ir metal, from the density at the nucleus by a straight line that is fitted to the measured shifts of 7 sites. So few sites make the known error itself unsure, and five of them are complex ions, which we calculated in salts of our own choice.", "The remaining notes are on the crystal's structure and ground state.", "Learned potentials relaxed some other structures of this formula and put them higher, and DFT didn't calculate them, so one may still be lower."]}, "run_times": {"this_property": ["r²SCAN single point with electric field gradients (12 atoms, 1,024 k-points): 69 s on 4 vCPUs (Intel Xeon).", "r²SCAN single point with electric field gradients on a coarser k-mesh as a check (12 atoms, 480 k-points): 84 s on 4 vCPUs (Intel Xeon).", "r²SCAN single point (12 atoms, 480 k-points): 77 s on 4 vCPUs (AMD EPYC).", "Together these used 15 vCPU-minutes."]}}